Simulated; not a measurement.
{"formula": "Tl6In3Br14", "space_group": "P3", "property": "effective masses", "method": {"name": "r²SCAN+rVV10 without spin–orbit coupling or phonons, as the bare bands' conductivity masses, averaged over each edge's carriers at 300 K", "program": "The DFT code and BoltzTraP2 26.3.1"}, "notes": ["A carrier's mass is the harmonic mean over directions.", "The distance to the next band is the least at one k-point, among the states within 0.1 eV of the edge.", "The masses are averaged over magnetic domains.", "Spin–orbit coupling on its heavy atoms can change the masses markedly.", "The moments are held in their order, which a real crystal may have lost at 300 K. Another order, even of nearly the same energy, can halve or double a heavy mass.", "Values are capped at 50 mₑ. A heavier mass is only rough, and the interpolation's noise can make it far too light.", "The remaining notes are on the crystal's structure and ground state.", "r²SCAN+rVV10 can choose the wrong magnetic order, or give one to a crystal that really has none."], "caution": "Some of these results are doubtful; see the notes after them.", "values": {"electron_mass_mₑ": 19, "electron_masses_by_direction_mₑ": {"in the ab plane": 18, "along c": 22}, "electron_density_of_states_mass_mₑ": 7.5, "effective_density_of_conduction_states_at_300_K_per_cm3": 5.1e+20, "distance_to_the_next_conduction_band_of_its_spin_eV": 0.7, "hole_mass_mₑ": 27, "hole_masses_by_direction_mₑ": {"in the ab plane": 20, "along c": "over 50"}, "hole_density_of_states_mass_mₑ": 8.1, "effective_density_of_valence_states_at_300_K_per_cm3": 5.7e+20, "distance_to_the_next_valence_band_of_its_spin_eV": 1.76}, "structure": {"cell": {"a": 11.803, "c": 6.473}, "sites": [["Tl", "3d", 0.0154, 0.4617, 0], ["Tl", "3d", 0.3174, 0.2007, 0.5255], ["In", "1a", 0, 0, 0.0985], ["In", "1b", "1/3", "2/3", 0.5834], ["In", "1c", "2/3", "1/3", 0.2557], ["Br", "1a", 0, 0, 0.7088], ["Br", "1b", "1/3", "2/3", 0.195], ["Br", "3d", 0.0918, 0.232, 0.2252], ["Br", "3d", 0.1908, 0.7552, 0.7149], ["Br", "3d", 0.4263, 0.2454, 0.017], ["Br", "3d", 0.5165, 0.0921, 0.4936]], "relaxed_in": "r²SCAN+rVV10", "starting_structure": "a calculated one from the Alexandria database"}, "ground_state": {"method": "r²SCAN+rVV10", "program": "dft", "energy_above_hull_meV_per_atom": 45, "magnetic_order": "antiferromagnetic"}, "notes_on_the_results": {"notes": ["Holes: 20.5 mₑ in the ab plane and 84 along c, with a harmonic mean of 27.4. Their density-of-states mass, with all bands and valleys, is 8.06 mₑ. At the edge's own wavevector, the next band of its spin lies 1.86 eV lower. Among the states within 0.1 eV of the edge, that vertical distance falls to about 1.76 eV.", "The gap of these bands, 0.46 eV, is well under HSE06's, 0.89, so their edges may be other states than the real ones, or have other shapes.", "The magnetic cell is twice as large as the crystal's primitive cell. That folds the bands, so the next band can be the same one, brought from another wavevector.", "The remaining notes are on the crystal's structure and ground state.", "The ground state's band edges weren't searched for again with spin–orbit coupling, so its gap with that may be too wide.", "In r²SCAN+rVV10, a gap as narrow as this crystal's is often half the real one, or less."], "on_the_method": {"known_error": "We have no test on magnets or on bands as narrow as its electrons' and holes', whose masses depend strongly on the functional, and whose real carriers often hop as small polarons."}}, "run_times": {"this_property": ["r²SCAN+rVV10 single point with band energies, 5 runs (46 atoms, 36 k-points, spin-polarised): from 2.0 min (bands at 2 k-points) to 25 min (bands at 320 k-points) on 16 vCPUs (Intel Xeon), summing to 64 min.", "BoltzTraP2, band interpolation and Boltzmann transport (46 atoms, 4 bands, 112 irreducible k-points): 2 s on 4 vCPUs (Intel Xeon).", "Together these used 17 vCPU-hours."]}}